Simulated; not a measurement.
{"formula": "Au3Ge", "space_group": "Pmm2", "property": "plasma frequency and Fermi velocity", "method": {"name": "r²SCAN", "program": "The DFT code and BoltzTraP2 26.3.1", "known_error": "In our tests on 28 metals, its plasma frequencies missed the measured ones by 13% in the median and were mostly too high, most of all in the magnets Fe and FeSn, at 1.7 and 2.6 times the measured."}, "notes": ["BoltzTraP2 interpolated the bands from 468 irreducible k-points. The sums over the Fermi surface are at 300 K, without spin–orbit coupling. The plasma frequency is Drude's, unscreened. All electrons are taken to have one mean free path λ, which isn't calculated. Correlations that make electrons heavier are left out."], "caution": "The crystal's structure or ground state is in some doubt; see the notes after the results.", "values": {"plasma_frequency_eV": 6.82, "rms_fermi_velocity_1e5_m_per_s": 9.34, "resistivity_times_mean_free_path_1e-16_ohm_m2": 10.8, "lowest_plasma_frequency_eV": 6.55, "highest_plasma_frequency_eV": 6.98, "resistivity_times_mean_free_path_along_best_axis_1e-16_ohm_m2": 10.2, "resistivity_times_mean_free_path_along_worst_axis_1e-16_ohm_m2": 11.5}, "structure": {"cell": {"a": 2.946, "b": 4.765, "c": 5.055}, "sites": [["Au", "1a", 0, 0, 0], ["Au", "1b", 0, 0.5, 0.3289], ["Au", "1c", 0.5, 0, 0.5039], ["Ge", "1d", 0.5, 0.5, 0.8281]], "relaxed_in": "r²SCAN", "starting_structure": "a calculated one from the Alexandria database"}, "ground_state": {"method": "r²SCAN", "program": "dft", "energy_above_hull_meV_per_atom": 149, "magnetic_order": "none"}, "notes_on_the_results": {"notes": ["The plasma frequency is 6.98 eV along b, 6.92 along a and 6.55 along c, with a root mean square of 6.82. On their own k-mesh, these sums have 0.36 states per eV and atom at the Fermi level.", "The resistivity times λ is 10.2 × 10⁻¹⁶ Ω m² along a, 10.8 along b and 11.5 along c, with a harmonic mean of 10.8.", "The remaining notes are on the crystal's structure and ground state.", "Another structure of this formula, one built by analogy in space group Pmmn, lies 21 meV per atom below the crystal."]}, "run_times": {"this_property": ["r²SCAN single point with band energies, 3 runs (4 atoms, 600 k-points): from 21 s (bands at 184 k-points) to 32 s (bands at 320 k-points) on 4 vCPUs (Intel Xeon), summing to 76 s.", "BoltzTraP2, band interpolation and Boltzmann transport, 2 runs (4 atoms, 3 bands): 8 s (184 irreducible k-points) and 9 s (468 irreducible k-points) on 4 vCPUs (Intel Xeon).", "Together these used 6.2 vCPU-minutes."]}}